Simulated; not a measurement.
{"formula": "GdC9H3O6·6H2O", "space_group": "Cc", "property": "a calculation that gave no result", "of": {"calculation": "magnetocrystalline anisotropy", "settings": {"functional": "r2SCAN", "self-consistent": true}}, "method": {"name": "magnetocrystalline anisotropy, for the crystal as relaxed in r²SCAN+rVV10", "program": "dft"}, "notes": ["The remaining notes are on the crystal's structure and ground state.", "The gap in r²SCAN+rVV10 is typically 20 to 30% too narrow, by our tests.", "r²SCAN+rVV10 can choose the wrong magnetic order, or give one to a crystal that really has none."], "caution": "The crystal's structure or ground state is in some doubt; see the notes after the results.", "structure": {"cell": {"a": 11.049, "b": 17.7, "c": 7.022, "beta": 117.61}, "sites": [["Gd", "4a", 0.0006, 0.1679, -0.0012], ["H", "4a", 0.03, 0.0618, 0.3619], ["H", "4a", 0.1278, 0.2261, 0.723], ["H", "4a", 0.1552, 0.138, 0.7609], ["H", "4a", 0.1966, 0.1352, 0.47], ["H", "4a", 0.2385, 0.4914, 0.2981], ["H", "4a", 0.2423, 0.2168, 0.4515], ["H", "4a", 0.2824, 0.2481, 0.0891], ["H", "4a", 0.3543, 0.3985, 0.0473], ["H", "4a", 0.3435, 0.2913, 0.7369], ["H", "4a", 0.3795, 0.1103, 0.856], ["H", "4a", 0.3751, 0.4137, 0.7296], ["H", "4a", 0.3865, 0.1315, 0.356], ["H", "4a", 0.4295, 0.2208, 0.1396], ["H", "4a", 0.4355, 0.4695, 0.1838], ["H", "4a", 0.4628, 0.2323, 0.8178], ["C", "4a", 0.0667, 0.4407, 0.5834], ["C", "4a", 0.0699, 0.4227, 0.0885], ["C", "4a", 0.1346, 0.4917, 0.1693], ["C", "4a", 0.1347, 0.3661, 0.6564], ["C", "4a", 0.1471, 0.3504, 0.1778], ["C", "4a", 0.2224, 0.0091, 0.1615], ["C", "4a", 0.3663, 0.0104, 0.3394], ["C", "4a", 0.4325, 0.0577, 0.9208], ["C", "4a", 0.4361, 0.0781, 0.4219], ["O", "4a", 0.0647, 0.3071, 0.5792], ["O", "4a", 0.1003, 0.2911, 0.0678], ["O", "4a", 0.1528, 0.1853, 0.8306], ["O", "4a", 0.1638, 0.0706, 0.0864], ["O", "4a", 0.1673, 0.0551, 0.5944], ["O", "4a", 0.1696, 0.1802, 0.3795], ["O", "4a", 0.2548, 0.3532, 0.354], ["O", "4a", 0.2605, 0.364, 0.7905], ["O", "4a", 0.3786, 0.253, 0.19], ["O", "4a", 0.3968, 0.2587, 0.6889], ["O", "4a", 0.4211, 0.4153, 0.1903], ["O", "4a", 0.4543, 0.4306, 0.7126]], "relaxed_in": "r²SCAN+rVV10", "starting_structure": "a measured one from the Crystallography Open Database"}, "ground_state": {"method": "r²SCAN+rVV10", "program": "dft", "energy_above_hull_meV_per_atom": 69, "magnetic_order": "ferromagnetic", "kind_of_order_is_decided_in_this_method": false}, "notes_on_the_results": {"notes": ["The anisotropy is not settled, since second variation comes out unstable, and self-consistent runs alone aren't made for an order of so low a symmetry. The finest k-mesh has 16 points, with a smearing of 0.05 eV. An unstable response may be the method's fault, or the calculated collinear order may be no minimum.", "The remaining notes are on the crystal's structure and ground state.", "The magnetic order is undecided, since the lowest states are too close to rank with confidence."]}, "run_times": {"this_calculation": ["r²SCAN single point with force-theorem magnetic anisotropy, stopped by an error, 3 runs (74 atoms, 16 k-points, spin-polarised): 2.4 to 5.0 min each on 16 vCPUs (AMD EPYC), summing to 11 min.", "r²SCAN single point (74 atoms, 16 k-points, spin-polarised): 26 s on 16 vCPUs (AMD EPYC).", "pymatgen, Ewald sums of magnetic dipoles: 1 s on 4 vCPUs (AMD EPYC).", "Together these used 2.9 vCPU-hours."]}}